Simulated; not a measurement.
{"formula": "GeO2", "space_group": "P4_2/mnm", "property": "barrier to an ion's migration", "of": {"ion": "O", "charge": -2, "mechanism": "vacancy", "path": "the easiest"}, "method": {"name": "r²SCAN in a supercell, on paths from nudged elastic bands in the learned potential PET-MAD", "program": "The DFT code, with UPET 0.3.1 and ASE 3.30 for the paths", "known_error": "For doubly charged ions in crystals without moments we have compared only four barriers with measurements, which plain r²SCAN missed by 0.1 to 0.3 eV, three of them too low."}, "notes": ["The barrier is the least energy, above the lowest form of one isolated vacancy, at which the hops that were found join into an endless path. The energy to make the vacancy, its binding to other defects, and zero-point motion are left out.", "The potential's own values and the size corrections come from structures that the learned potential PET-MAD relaxed and DFT didn't. The potential was trained on r²SCAN, and has no notion of charge.", "Each energy has its own size correction, for the strain between the defect and its periodic copies, which the potential finds in a cell of 288 atoms. By a sum over point charges, the charge's interaction with its copies makes the barrier too high by about 0.6 eV divided by the static permittivity, which wasn't calculated.", "Fixed settings of the search for hops, unless a run says otherwise: BFGS relaxes the defect's forms to 0.015 eV/Å or for 150 steps, whichever comes first. A band starts with 5 to 9 images between its ends, and has springs of 1 eV/Å² and the improved tangent. FIRE moves it to 0.3 eV/Å or for 25 steps, and then, with its top image climbing and looser limits for the others, to 0.04 eV/Å or for 80 steps. A band that passes a resting place is split there. A top image that hasn't settled is then moved on its own, by BFGS. A hop is given up if its ends relax to other places, if over 0.12 eV/Å is left on its top image, or if an atom jumps over 2.2 Å between images. In a larger cell BFGS relaxes each form and saddle to 0.01 eV/Å or for 110 steps, with a saddle kept from moving along its band. Any band still running 120 minutes into the search is stopped, and so is any relaxation at 180 minutes.", "Fixed settings of DFT's correction of a hop: it takes up to 10 quasi-Newton steps, which start from the potential's force constants and move no atom over 0.2 Å. They end once the next is predicted to change the energy by under 0.02 eV, or 0.06 after the last that is allowed, and that change is added. A saddle whose first forces reach 0.15 eV/Å (rms) is also tested by a step off it.", "The remaining notes are on the crystal's structure and ground state.", "The gap in r²SCAN is typically 20 to 30% too narrow, by our tests."], "caution": "Some of these results are doubtful; see the notes after them.", "values": {"barrier_eV": 1.68, "path_crosses_the_crystal": "in all three directions", "hops_calculated_in_DFT": [{"between": "two O sites", "length_Å": 2.68, "saddle_above_the_lowest_form_eV": 1.68}], "neighbours_of_the_moving_ion": {"at_the_limiting_saddle": "1 Ge at 1.75 Å, 1 more Ge at 2.14 Å and 5 O at 2.38 to 2.65 Å", "nearest_other_atom_there": "Ge at 2.40 Å", "nearest_Ge_there_had_they_not_moved": "1.58 Å", "nearest_Ge_when_it_is_on_its_lattice_site": "3 at 1.88 to 1.91 Å"}, "size_correction_in_the_barrier_eV": -0.11, "by_the_learned_potential_alone": {"barrier_eV": 1.8, "energies_along_the_limiting_hop_without_size_correction_eV": [0.0, 0.37, 1.29, 1.91, 1.45, 0.57, 0.01], "limiting_hop_bows_by_Å": 0.2}}, "structure": {"cell": {"a": 4.411, "c": 2.87}, "sites": [["Ge", "2a", 0, 0, 0], ["O", "4f", 0.306, 0.306, 0]], "relaxed_in": "r²SCAN", "starting_structure": "a measured one from the Crystallography Open Database"}, "ground_state": {"method": "r²SCAN", "program": "dft", "energy_above_hull_meV_per_atom": 0, "magnetic_order": "none"}, "notes_on_the_results": {"notes": ["The supercell has 72 atoms and repeats every 8.8 Å, with the crystal's lattice held. The vacancy is made by removing O²⁻, against a uniform background charge, so no polaron goes with it. O has covalent bonds here, so a real vacancy may take a lower charge.", "On the potential's vacancy and saddle, r²SCAN found forces of 0.12 eV/Å (rms). Relaxing them in r²SCAN moved atoms by up to 0.05 Å. That took 1 step for the vacancy and 1 step for the saddle.", "In the supercell the potential has 1.91 eV for the saddle that limits its own easiest path, and on the same structures, with no atom moved, a second potential, PET-OMat, has 1.80 eV.", "The search follows a limited number of forms and hops, and can miss a lower path. Of 6 candidate hops, 3 were followed to a saddle."]}, "run_times": {"this_property": ["The learned potential PET-MAD, relaxations and nudged elastic bands for a vacancy's hops (71 atoms, at least 3 paths, minima and saddles relaxed again with 287 atoms): 4.2 min on 16 vCPUs (AMD EPYC).", "The learned potential PET-MAD, finite-difference Hessian to precondition DFT's steps, 2 runs (71 atoms): 63 to 64 s each on 4 vCPUs (AMD EPYC).", "r²SCAN single point, 4 runs (71 atoms, 1 k-point, charged cell): 22 to 33 s each on 4 vCPUs (AMD EPYC), summing to 1.8 min.", "Together these used 82 vCPU-minutes."]}}